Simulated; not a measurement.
{"title": "AsH₂C(CH₃)₃(g) → AsHC(CH₃)₃* + H*, at the two atoms of the upper terrace's last dimer (bare Si and bare Si) on otherwise H-covered Si(001)-2×1 with rebonded SB steps", "sort": "dissociative adsorption", "process": "epitaxy on Si from the vapour, or its doping, pretreatment or contamination", "equation": "AsH₂C(CH₃)₃(g) → AsHC(CH₃)₃* + H*", "surface": "H-covered Si(001)-2×1 with rebonded SB steps: a strip of the top layer, three dimers long, that repeats every eight surface spacings. The steps cross its dimer rows, and the lower terrace's first atoms are bonded to their edges. Each dangling bond bears H, except at the reacting site. The site is the two atoms of the upper terrace's last dimer (Si and Si), which are bare. What it costs to uncover a site isn't counted. In the equation, * marks a group on the surface.", "molecules": ["tert-butylarsine"], "series": [{"series": "dissociative adsorption, as the reaction changes (crystal: Si; face: (001)-2×1 with rebonded SB steps; cover of the other sites: H; at the two atoms of the upper terrace's last dimer (bare Si and bare Si))", "what_changes": "the reaction", "here": "AsH₂C(CH₃)₃(g) → AsHC(CH₃)₃* + H*"}, {"series": "dissociative adsorption, as the site changes (reaction: AsH₂C(CH₃)₃(g) → AsHC(CH₃)₃* + H*; crystal: Si; face: (001)-2×1 with rebonded SB steps; cover of the other sites: H)", "what_changes": "the site", "here": "at the two atoms of the upper terrace's last dimer (bare Si and bare Si)"}, {"series": "dissociative adsorption, as the cover of the other sites changes (reaction: AsH₂C(CH₃)₃(g) → AsHC(CH₃)₃* + H*; crystal: Si; face: (001)-2×1 with rebonded SB steps; at the two atoms of the upper terrace's last dimer (bare Si and bare Si))", "what_changes": "the cover of the other sites", "here": "H"}], "method": {"slab": "The slab has 7 atomic layers, and was built at the bulk's r²SCAN+rVV10 lattice constants. Its lowest two layers are held, as is the underside's ending of H. The top's reconstruction and cover were chosen, and weren't tested against others. For this record DFT relaxed all but the 128 held atoms of the slab's 294 (Si₂₀₄H₉₀), in a periodic cell of 15.37 by 30.75 Å at 90° (4.73 nm²) that is 27.5 Å high.", "dft": "Plane-wave PAW DFT in our DFT code, with a cutoff of 510 eV (around which the plane waves fade out), the single k-point (0.25, 0.25), Gaussian smearing of 0.02 eV and a dipole correction. Each gas is one molecule in a box, at the same cutoff. Structures were converged on r²SCAN+rVV10's own forces, to 0.03 eV/Å unless a doubt says otherwise, by our optimiser, in which a learned potential only chooses the next point. Each energy is then a single point with a search for lower electronic states, magnetic ones included. The values in HSE06-D3(BJ), rev-vdW-DF2 and RPBE are such single points on r²SCAN+rVV10's structures, and not those methods' own minima or saddles. RPBE has no dispersion term, so can put a state that dispersion binds, as it does a large adsorbed molecule, far too high.", "search": "Paths were searched with the potential PET-MAD (PET-MAD-S 1.6, learned from r²SCAN without spin), with D3(BJ) added. From 2 choices of reacting atoms it relaxed 112 poses with the bonds half made, tried to climb from 16 of them to saddles, and drove the bonds from 10 other starts, and found 10 paths, repeats included. 2 of the lowest paths were then tried in DFT. The record gives one that runs downhill from the gas if there is one, and otherwise the lowest, preferring those without side reactions. Each saddle has a negative curvature in DFT, and was followed down on both sides. A lower path, or another reaction altogether, may exist. Any barrier between the gas and the path's start wasn't searched for in DFT.", "clusters": "A value “on a cluster” is the slab's in HSE06-D3(BJ), plus the named method's less HSE06-D3(BJ)'s on C4H23AsSi9, which is cut from each structure around the reacting atoms, with H on its 12 cut bonds. A gas is its own cluster. Those runs are our DFT code's, all-electron and scalar-relativistic, with the functionals in x2c-TZVPPall with added diffuse functions, and with no counterpoise correction. Whatever the cluster leaves out, such as most of a molecule's binding by dispersion, stays the hybrid's. As a test of the cut, the change from r²SCAN+rVV10 to HSE06-D3(BJ) in the barrier differs by 0.01 eV between cluster and slab, or 3% of that value.", "zero_point_terms": "They are harmonic, from the vibrations of 10 atoms at and around the reacting bonds, with all the others held. Each is for r²SCAN+rVV10's own states, and needn't suit a method whose value is between others. None is given for a value whose free molecule isn't wholly among those atoms."}, "known_errors": ["This sort of step missed our check against measurements. Against 3 measured activation energies of hydrides' and HCl's sticking on Si(001) and Ge(001), with zero-point terms added and the lowest of our mechanisms for each, r²SCAN+rVV10 was off by 0.33 eV on average (98% of their mean size), and too low in each. On the same structures the error was 0.26 eV (77%) in HSE06-D3(BJ), 0.21 eV (62%) in rev-vdW-DF2, 0.19 eV (57%) in RPBE. An apparent activation energy of sticking is only a rough measure of the saddle's energy from the gas.", "In 94 random steps of this kind, a second search with two to four times the tries found a path more than 0.1 eV lower, or one with no barrier, in 6, where barriers averaged 1.0 eV. Six slower ones hadn't ended, and neither search can find a mechanism that wasn't among its routes.", "On our structures, mostly of non-metals, VASP's single points repeated 133 of r²SCAN+rVV10's barriers to 0.008 eV on average (1% of their mean size), and 159 reaction energies to 0.012 eV (1%). A finer k-mesh moved such values by under 0.01 eV on average (under 1%), and by 0.17 eV at most.", "Energies are electronic ones, extrapolated to no smearing, with no zero-point, thermal or entropy terms and no spin–orbit coupling. They hold for this slab and coverage, and the slab's size wasn't varied for this case."], "reacting_bonds": {"site_and_mechanism": "AsHC(CH₃)₃ goes to a surface Si atom and H to the other", "bonds_to_form": ["As295–Si3", "H309–Si4"], "bonds_to_break": ["As295–H309"]}, "outcome": "One saddle was found on the path.", "values": [{"quantity": "barrier", "definition": "The energy of the saddle less that of the adsorbed complex. The path itself starts 0.08 eV above the latter, and no barrier between those two was calculated.", "eV": {"r²SCAN+rVV10": 0.47, "HSE06-D3(BJ)": 0.54, "rev-vdW-DF2": 0.45, "RPBE": 0.37, "ωB97M-V on a cluster": 0.76}, "agreement": "The slab's 3 methods with dispersion span 0.09 eV, or 19% of r²SCAN+rVV10's value.", "zero_point_term_to_add_eV": {"r²SCAN+rVV10": -0.07}}, {"quantity": "saddle's energy from the gas", "definition": "The energy of the saddle less that of the reactants apart. It's negative where the saddle lies below the gas's level.", "eV": {"r²SCAN+rVV10": -0.71, "HSE06-D3(BJ)": -0.86, "rev-vdW-DF2": -0.62, "RPBE": -0.02, "ωB97M-V on a cluster": -0.55}, "agreement": "The slab's 3 methods with dispersion agree on the sign, and span 0.24 eV, or 34% of r²SCAN+rVV10's value."}, {"quantity": "reverse barrier", "definition": "The energy of the saddle less that of the path's end.", "eV": {"r²SCAN+rVV10": 1.89, "HSE06-D3(BJ)": 1.85, "rev-vdW-DF2": 1.77, "RPBE": 1.63, "ωB97M-V on a cluster": 2.19}, "agreement": "The slab's 3 methods with dispersion span 0.12 eV, or 6% of r²SCAN+rVV10's value.", "zero_point_term_to_add_eV": {"r²SCAN+rVV10": -0.06}}, {"quantity": "adsorption energy", "definition": "The energy of the adsorbed complex less that of the reactants apart. It's negative where the gas binds. In that state Si3–As295 formed already, though none of the step's bonds has parted. Only places near the reacting sites were searched.", "eV": {"r²SCAN+rVV10": -1.18, "HSE06-D3(BJ)": -1.4, "rev-vdW-DF2": -1.08, "RPBE": -0.39, "ωB97M-V on a cluster": -1.31}, "agreement": "The slab's 3 methods with dispersion agree on the sign, and span 0.32 eV, or 27% of r²SCAN+rVV10's value. RPBE, without dispersion, has the same sign as r²SCAN+rVV10."}, {"quantity": "reaction energy", "definition": "The energy of the path's end less that of the reactants apart. It's negative where the step releases energy. The product is the minimum in which this path ends, and may not be the lowest.", "eV": {"r²SCAN+rVV10": -2.59, "HSE06-D3(BJ)": -2.71, "rev-vdW-DF2": -2.39, "RPBE": -1.64, "ωB97M-V on a cluster": -2.73}, "agreement": "The slab's 3 methods with dispersion agree on the sign, and span 0.32 eV, or 12% of r²SCAN+rVV10's value. RPBE, without dispersion, has the same sign as r²SCAN+rVV10."}, {"quantity": "reaction energy to the lowest product found", "definition": "The same equation's energy, to the lowest product of a separate search over sites and conformers, which a learned potential proposed and DFT relaxed. No path to that product was calculated. This case's series take this value. Its route or site, before it relaxed: AsHC(CH₃)₃ goes to a surface Si atom and H to the other. In it Si3 is bonded to H309, Si4, Si27 and Si31; Si4 is bonded to As295, Si3, Si28 and Si32; As295 is bonded to H310, C296 and Si4; H309 is bonded to Si3.", "eV": {"r²SCAN+rVV10": -2.71, "HSE06-D3(BJ)": -2.84, "rev-vdW-DF2": -2.52, "RPBE": -1.79}, "agreement": "The slab's 3 methods with dispersion agree on the sign, and span 0.32 eV, or 12% of r²SCAN+rVV10's value. RPBE, without dispersion, has the same sign as r²SCAN+rVV10."}], "rate_constants": {"about": "log₁₀ of rates in s⁻¹ over one saddle at one site, by harmonic transition-state theory. Each takes its method's energies, and r²SCAN+rVV10's quantum vibrations of the atoms that the zero-point terms cover, with those under 50 cm⁻¹ raised to that. The spread is that of the methods with dispersion. It isn't the whole error, since tunnelling, other paths, anharmonic motion and the other atoms' entropy are left out. None is given where a barrier is too low for the theory, or from a molecule that the method binds by under 3kT. They haven't been checked against measurements, and aren't rates of growth or etching.", "tables": [{"of": "From the adsorbed complex over the saddle. The molecule can desorb instead, so this doesn't rank gases by how readily they react.", "rates": [{"celsius": 400, "log10_per_second": {"r²SCAN+rVV10": 9.7, "HSE06-D3(BJ)": 9.2, "rev-vdW-DF2": 9.9, "RPBE": 10.5, "ωB97M-V on a cluster": 7.5}, "spread_in_decades": 2.4}, {"celsius": 600, "log10_per_second": {"r²SCAN+rVV10": 10.5, "HSE06-D3(BJ)": 10.1, "rev-vdW-DF2": 10.6, "RPBE": 11.0, "ωB97M-V on a cluster": 8.8}, "spread_in_decades": 1.8}, {"celsius": 800, "log10_per_second": {"r²SCAN+rVV10": 10.9, "HSE06-D3(BJ)": 10.6, "rev-vdW-DF2": 11.0, "RPBE": 11.4, "ωB97M-V on a cluster": 9.6}, "spread_in_decades": 1.4}, {"celsius": 1000, "log10_per_second": {"r²SCAN+rVV10": 11.3, "HSE06-D3(BJ)": 11.0, "rev-vdW-DF2": 11.3, "RPBE": 11.7, "ωB97M-V on a cluster": 10.1}, "spread_in_decades": 1.2}]}, {"of": "Backwards from the path's end over the saddle.", "rates": [{"celsius": 400, "log10_per_second": {"r²SCAN+rVV10": -0.6, "HSE06-D3(BJ)": -0.3, "rev-vdW-DF2": 0.3, "RPBE": 1.4, "ωB97M-V on a cluster": -2.8}, "spread_in_decades": 3.1}, {"celsius": 600, "log10_per_second": {"r²SCAN+rVV10": 2.6, "HSE06-D3(BJ)": 2.8, "rev-vdW-DF2": 3.3, "RPBE": 4.1, "ωB97M-V on a cluster": 0.9}, "spread_in_decades": 2.4}, {"celsius": 800, "log10_per_second": {"r²SCAN+rVV10": 4.6, "HSE06-D3(BJ)": 4.8, "rev-vdW-DF2": 5.2, "RPBE": 5.8, "ωB97M-V on a cluster": 3.2}, "spread_in_decades": 2.0}, {"celsius": 1000, "log10_per_second": {"r²SCAN+rVV10": 6.0, "HSE06-D3(BJ)": 6.1, "rev-vdW-DF2": 6.4, "RPBE": 7.0, "ωB97M-V on a cluster": 4.8}, "spread_in_decades": 1.6}]}]}, "states": {"about": "All of these are r²SCAN+rVV10's, unless a key names another method. An atom's number is its place in the cell, and a bonded neighbour is any atom within about 1.3 times the sum of the covalent radii, which at a saddle can be a mere contact. Energies count from the surface before the step, with any arriving gas far away. An imaginary wavenumber is from DFT's curvature along a direction that the optimiser's model gave, so its size is a lower limit. Stiff vibrations are the harmonic ones above 1300 cm⁻¹, of the atoms around the reacting bonds alone. Bader's charges are left out where their basins were doubtful, and on a slab with covalent bonds between like atoms, where their signs can mislead. Löwdin's are on another scale, and are too positive by the electrons that their orbitals miss, as their mean shows. Atoms' moments are Hirshfeld's. A slab's gap and edges are those of the whole thin slab at its k-points, surface states and underside included, so they aren't the material's own. Those points omit Γ, so they can overstate even the slab's gap, and serve only to compare states. Where a molecule has no bound empty level, its LUMO is a state of its box. The dipole is the whole cell's, and is positive where its positive end is on top.", "in_order": [{"state": "the surface before the step", "is": "a minimum", "bonded_neighbours_Å": {"Si3": "Si4 2.25, Si27 2.40, Si31 2.41", "Si4": "Si3 2.25, Si32 2.42, Si28 2.43"}, "loewdin_charges_e": {"Si3": 0.1, "Si4": -0.06, "mean of all atoms": 0.04}, "moments_muB": {"cell": 0.0, "Si4": -0.17, "Si3": 0.15}, "gap_eV": {"r²SCAN+rVV10": 0.88, "HSE06-D3(BJ)": 1.2}, "band_edges_from_the_vacuum_eV": {"r²SCAN+rVV10": {"highest_filled": -4.82, "lowest_empty": -3.94}, "HSE06-D3(BJ)": {"highest_filled": -4.94, "lowest_empty": -3.75}}, "dipole_e_Å": 0.43}, {"state": "the arriving gas", "is": "a molecule of AsC₄H₁₁", "lengths_Å": {"As295–H309": 1.52}, "stiff_vibrations_per_cm": [2159, 2173], "bonded_neighbours_Å": {"As295": "H310 1.52, H309 1.52, C296 2.01", "H309": "As295 1.52"}, "loewdin_charges_e": {"As295": 0.2, "H309": 0.0, "mean of all atoms": 0.03}, "homo_lumo_gap_eV": {"r²SCAN+rVV10": 5.76, "HSE06-D3(BJ)": 5.99}}, {"state": "the adsorbed complex", "is": "a minimum off the path, the lowest that was found with the gas whole, which may lie at another site", "energy_eV": -1.18, "lengths_Å": {"As295–H309": 1.51, "As295–Si3": 2.41, "As295–Si31": 3.77}, "stiff_vibrations_per_cm": [2210, 2241], "bonded_neighbours_Å": {"Si3": "Si4 2.40, Si27 2.45, Si31 2.46, As295 2.41", "Si31": "Si63 2.35, Si62 2.39, Si7 2.42, Si3 2.46", "As295": "H310 1.50, H309 1.51, C296 1.99, Si3 2.41", "H309": "As295 1.51"}, "loewdin_charges_e": {"Si3": 0.1, "Si31": -0.01, "As295": 0.54, "H309": 0.03, "mean of all atoms": 0.04}, "gap_eV": {"r²SCAN+rVV10": 0.91, "HSE06-D3(BJ)": 1.28}, "dipole_e_Å": 1.29}, {"state": "the path's start", "is": "a minimum", "energy_eV": -1.1, "lengths_Å": {"As295–Si3": 2.42, "H309–Si4": 3.51, "As295–H309": 1.5}}, {"state": "the saddle", "is": "a saddle", "energy_eV": -0.71, "lengths_Å": {"As295–Si3": 2.39, "H309–Si4": 2.28, "As295–H309": 1.61}, "angles_deg": {"H309–As295–Si3": 87, "As295–H309–Si4": 110}, "imaginary_wavenumber_per_cm": 716, "stiff_vibrations_per_cm": [1630, 2221], "bonded_neighbours_Å": {"Si3": "As295 2.39, Si4 2.41, Si31 2.43, Si27 2.44", "Si4": "Si3 2.41, Si28 2.47, Si32 2.47", "As295": "H310 1.51, H309 1.61, C296 2.04, Si3 2.39", "H309": "As295 1.61"}, "loewdin_charges_e": {"Si3": 0.09, "Si4": -0.18, "As295": 0.39, "H309": 0.06, "mean of all atoms": 0.04}, "gap_eV": {"r²SCAN+rVV10": 0.96, "HSE06-D3(BJ)": 1.32}, "dipole_e_Å": 1.18}, {"state": "the path's end", "is": "a minimum", "energy_eV": -2.59, "lengths_Å": {"As295–Si3": 2.38, "H309–Si4": 1.49, "As295–H309": 3.17}, "stiff_vibrations_per_cm": [2132, 2147], "bonded_neighbours_Å": {"Si3": "As295 2.38, Si4 2.42, Si27 2.45, Si31 2.48", "Si4": "H309 1.49, Si3 2.42, Si28 2.43, Si32 2.44", "As295": "H310 1.52, C296 2.01, Si3 2.38", "H309": "Si4 1.49"}, "loewdin_charges_e": {"Si3": 0.09, "Si4": 0.16, "As295": 0.15, "H309": -0.05, "mean of all atoms": 0.04}, "gap_eV": {"r²SCAN+rVV10": 1.42, "HSE06-D3(BJ)": 1.85}, "dipole_e_Å": 0.63}]}, "structures": {"about": "Positions in Å of the reacting groups and the atoms that hold them, with the vacuum along +z. The slab is periodic in its plane, so two bonded atoms may be printed a cell apart. The minima and saddles are r²SCAN+rVV10's.", "the path's start": "Si3 8.64 15.08 14.71; Si4 11.00 15.06 15.13; Si27 7.76 13.09 13.58; Si28 11.47 13.18 13.59; Si31 7.82 17.22 13.79; Si32 11.42 17.12 13.82; As295 8.21 15.22 17.09; C296 6.45 15.29 18.02; C297 6.71 15.44 19.51; H298 5.75 15.48 20.04; H299 7.28 14.60 19.92; H300 7.25 16.36 19.74; C301 5.72 16.50 17.46; H302 4.72 16.57 17.91; H303 6.25 17.43 17.69; H304 5.58 16.44 16.38; C305 5.75 13.98 17.71; H306 4.75 13.98 18.17; H307 5.61 13.83 16.63; H308 6.30 13.12 18.11; H309 8.94 14.12 17.80; H310 8.93 16.42 17.63", "the saddle": "Si3 8.53 15.10 14.72; Si4 10.91 15.06 15.07; Si27 7.75 13.10 13.56; Si28 11.46 13.16 13.59; Si31 7.80 17.22 13.78; Si32 11.42 17.14 13.83; As295 8.43 15.07 17.11; C296 6.73 14.73 18.16; C297 7.09 14.49 19.62; H298 6.18 14.33 20.20; H299 7.72 13.61 19.74; H300 7.62 15.35 20.05; C301 5.88 15.98 17.99; H302 4.91 15.83 18.46; H303 6.35 16.85 18.45; H304 5.70 16.20 16.93; C305 6.07 13.51 17.54; H306 5.13 13.29 18.06; H307 5.83 13.67 16.48; H308 6.71 12.62 17.61; H309 9.97 14.59 17.09; H310 8.74 16.50 17.49", "the path's end": "Si3 8.46 15.06 14.95; Si4 10.87 15.07 14.85; Si27 7.76 13.14 13.60; Si28 11.48 13.12 13.55; Si31 7.81 17.17 13.84; Si32 11.43 17.19 13.78; As295 8.40 14.83 17.32; C296 6.49 15.15 17.89; C297 6.54 15.34 19.40; H298 5.52 15.46 19.79; H299 6.99 14.49 19.90; H300 7.11 16.24 19.67; C301 5.88 16.38 17.22; H302 4.86 16.54 17.59; H303 6.47 17.28 17.43; H304 5.83 16.26 16.13; C305 5.73 13.88 17.54; H306 4.71 13.93 17.92; H307 5.68 13.72 16.46; H308 6.21 13.00 17.99; H309 11.38 15.07 16.26; H310 8.87 16.27 17.52"}, "run_times": ["relaxations with the learned potential PET-MAD and D3(BJ) (294 atoms): 118 s on 8 vCPUs (AMD EPYC).", "search for the step's paths with the learned potential PET-MAD and D3(BJ) (310 atoms): 5,282 s on 16 vCPUs (AMD EPYC).", "r²SCAN+rVV10 relaxation in our DFT code, with the learned potential PET-MAD choosing the steps, 2 runs (294 atoms): 237 to 289 s each on 16 vCPUs (AMD EPYC).", "a run of our DFT code that needed more memory, 5 runs (294 to 310 atoms): 189 to 952 s each on 16 vCPUs (AMD EPYC, AMD EPYC 9755, Intel Xeon).", "r²SCAN+rVV10 single point in our DFT code, with a search for lower electronic states, 11 runs (294 to 310 atoms): 237 to 1,116 s each on 32 vCPUs (AMD EPYC, Intel Xeon, Intel Xeon 6975P-C).", "r²SCAN+rVV10 relaxation of a molecule in our DFT code, with the learned potential PET-MAD choosing the steps (16 atoms): 36 s on 8 vCPUs (AMD EPYC).", "r²SCAN+rVV10 single point of a molecule in our DFT code, with a search for lower electronic states (16 atoms): 24 s on 8 vCPUs (AMD EPYC).", "r²SCAN+rVV10 search for saddles and their ends in our DFT code, with the learned potential PET-MAD choosing the steps (310 atoms): 19,755 s on 32 vCPUs (Intel Xeon).", "r²SCAN+rVV10 relaxation in our DFT code, with the learned potential PET-MAD choosing the steps, 6 runs (310 atoms): 214 to 438 s each on 32 vCPUs (AMD EPYC, Intel Xeon).", "search for the lowest product with the learned potential PET-MAD and D3(BJ) (310 atoms): 984 s on 16 vCPUs (Intel Xeon).", "rev-vdW-DF2 single point in our DFT code, with a search for lower electronic states, 2 runs (294 to 310 atoms): 148 to 300 s each on 32 vCPUs (AMD EPYC).", "RPBE single point in our DFT code, with a search for lower electronic states (310 atoms): 708 s on 16 vCPUs (AMD EPYC 9755).", "HSE06-D3(BJ) single point in our DFT code, with a search for lower electronic states (310 atoms): 58 s on one H100.", "ωB97M-V single point in our DFT code, with a search for lower electronic states (310 atoms): 325 s on one H100.", "rev-vdW-DF2 single point of a molecule in our DFT code, with a search for lower electronic states (16 atoms): 18 s on 8 vCPUs (AMD EPYC).", "RPBE single point of a molecule in our DFT code, with a search for lower electronic states (16 atoms): 15 s on 8 vCPUs (AMD EPYC).", "HSE06-D3(BJ) single point of a molecule in our DFT code, with a search for lower electronic states (16 atoms): 27 s on 8 vCPUs (AMD EPYC).", "RPBE single point in our DFT code, with a search for lower electronic states (294 atoms): 329 s on 32 vCPUs (AMD EPYC).", "HSE06-D3(BJ) single point in our DFT code, with a search for lower electronic states (294 atoms): 73 s on one H200.", "rev-vdW-DF2 single points on 3 structures in our DFT code, with a search for lower electronic states (310 atoms): 946 s on 32 vCPUs (AMD EPYC 9755).", "RPBE single points on 3 structures in our DFT code, with a search for lower electronic states (310 atoms): 1,219 s on 32 vCPUs (Intel Xeon).", "HSE06-D3(BJ) single points on 3 structures in our DFT code, with a search for lower electronic states (310 atoms): 175 s on one H100.", "r²SCAN+rVV10 force constants by finite differences in our DFT code, 4 runs (294 to 310 atoms): 1,697 to 5,680 s each on 16 vCPUs (AMD EPYC, Intel Xeon).", "r²SCAN+rVV10 force constants by finite differences in our DFT code (16 atoms): 74 s on 8 vCPUs (AMD EPYC).", "single points of a molecule or a capped cluster in HSE06-D3(BJ), ωB97M-V, r²SCAN+rVV10, in a triple-zeta basis, in our DFT code, 5 runs (16 to 37 atoms): 13 to 67 s each on 8 vCPUs (AMD EPYC, Intel Xeon)."]}